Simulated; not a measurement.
{"formula": "C11H8Cl2N2O2", "space_group": "P-1", "property": "orbital make-up of the electronic states", "method": {"name": "r²SCAN+rVV10, with Löwdin's projections of the states", "program": "our DFT code", "known_error": "In our tests on 61 crystals, our DFT code and VASP agreed within 0.05 eV on a centre and 1 point on a share nine times in ten, but another choice of orbitals often changes a share by 10 to 60% of itself, and typically moves a centre by 0.1 eV, or by 0.3 for an early metal's d and 0.7 for a metal's p."}, "notes": ["Our DFT code projects the states on free atoms' orbitals, made orthogonal by Löwdin's method, and our own script averages over energy, so counts and shares are approximate.", "A shell's centre is the mean energy of the middle 80% of its filled states, over all its element's atoms, and its marks are the means around their 10% and 90% points. Its count includes its share of the bonds, so a formally empty shell has one too.", "Energies are from the valence-band top, and states are counted down to −12 eV. A shell may have gaps between its marks, so its centre is a mean and needn't be a level. Weight in a distant band can pull a mark far out, and the centre too.", "The shares of the highest filled and the lowest empty state are means over any states that are degenerate with them. Those within 0.3 eV can differ, since a flatter band nearby can outweigh that state.", "The rest of the states lies in shells that aren't named, such as most elements' outer s, or in no orbital, as between the atoms.", "The remaining notes are on the crystal's structure and ground state.", "In a crystal of molecules, the gap in r²SCAN+rVV10 was typically 35 to 45% narrower than by G₀W₀ in our tests."], "caution": "Some of these results are doubtful; see the notes after them.", "structure": {"cell": {"a": 4.064, "b": 10.158, "c": 13.163, "alpha": 88.31, "beta": 85.98, "gamma": 87.82}, "sites": [["C", "2i", 0.0726, 0.1677, 0.048], ["C", "2i", 0.0868, 0.8348, 0.7706], ["C", "2i", 0.0876, 0.1106, 0.1444], ["C", "2i", 0.1204, 0.7179, 0.9632], ["C", "2i", 0.1946, 0.7433, 0.5464], ["C", "2i", 0.2742, 0.8692, 0.5965], ["C", "2i", 0.2843, 0.7216, 0.7846], ["C", "2i", 0.3003, 0.6625, 0.8808], ["C", "2i", 0.2786, 0.2411, 0.6703], ["C", "2i", 0.388, 0.6084, 0.399], ["C", "2i", 0.3957, 0.3691, 0.6834], ["H", "2i", 0.1026, 0.1869, 0.7188], ["H", "2i", 0.2103, 0.1236, 0.9836], ["H", "2i", 0.257, 0.9525, 0.5429], ["H", "2i", 0.2361, 0.5264, 0.422], ["H", "2i", 0.3268, 0.4346, 0.7448], ["H", "2i", 0.4303, 0.679, 0.721], ["H", "2i", 0.4553, 0.575, 0.892], ["H", "2i", 0.5291, 0.8629, 0.6189], ["O", "2i", 0.0107, 0.3326, 0.4196], ["O", "2i", 0.0489, 0.8987, 0.68], ["N", "2i", 0.384, 0.7192, 0.4562], ["N", "2i", 0.4096, 0.1879, 0.586], ["Cl", "2i", 0.1408, 0.6445, 0.0837], ["Cl", "2i", 0.3189, 0.9661, 0.1607]], "relaxed_in": "r²SCAN+rVV10", "starting_structure": "a measured one from the Crystallography Open Database"}, "values": {"filled_shells": {"C 2p": {"electrons_per_atom": 2.6, "centre_eV": -5.38, "lower_mark_eV": -9.7, "upper_mark_eV": -1.2}, "H 1s": {"electrons_per_atom": 0.7, "centre_eV": -6.43, "lower_mark_eV": -10.1, "upper_mark_eV": -3.8}, "O 2p": {"electrons_per_atom": 4.4, "centre_eV": -4.55, "lower_mark_eV": -8.5, "upper_mark_eV": -1.5}, "N 2p": {"electrons_per_atom": 3.2, "centre_eV": -5.13, "lower_mark_eV": -10.8, "upper_mark_eV": -1.4}, "Cl 3p": {"electrons_per_atom": 5.1, "centre_eV": -3.41, "lower_mark_eV": -6.7, "upper_mark_eV": -1.7}}, "shares_within_0.3_eV_of_the_valence_band_top_percent": {"C 2p": 60, "Cl 3p": 20, "O 2p": 17, "H 1s": 1, "the rest": 2}, "shares_within_0.3_eV_of_the_conduction_band_bottom_percent": {"C 2p": 62, "O 2p": 18, "N 2p": 12, "H 1s": 4, "the rest": 4}, "shares_of_the_highest_filled_state_percent": {"C 2p": 57, "Cl 3p": 26, "O 2p": 14, "the rest": 2}, "shares_of_the_lowest_empty_state_percent": {"C 2p": 62, "O 2p": 18, "N 2p": 11, "H 1s": 4, "the rest": 4}}, "ground_state": {"method": "r²SCAN+rVV10", "program": "our DFT code", "energy_above_hull_meV_per_atom": 370, "magnetic_order": "none"}, "notes_on_the_results": {"notes": ["What a shell has below the lowest energy that is counted, as in the 2s bands of N, O and F, is left out, so its count can be short. That limit may run through a band here, so the marks and centres of H 1s and N 2p may depend on it.", "The remaining notes are on the crystal's structure and ground state.", "Its volume ends 7% smaller than in the measured structure from which it began. The calculation leaves out thermal and zero-point expansion."]}, "run_times": {"this_property": ["Our DFT code, r²SCAN+rVV10 single point with density of states (50 atoms, 54 k-points, 420-point k-mesh for the density of states): 79 s on 16 vCPUs (AMD EPYC)."]}}